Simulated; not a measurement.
{"series": "On MnCl₂(10-14), one Mn atom takes one CH₃COO after another", "what_changes": "their number", "about": "These values are gathered from the members' own records, and the series may have further members that aren't given here. A pair of members is compared in the methods that have both. The methods disagree on it if two put it in opposite orders, each by more than any stated margin, and it's otherwise too close to tell if one is within that margin. Signs are counted likewise. A percentage is null where the mean size is within the margin. Agreement between methods doesn't show that they're right.", "quantities": [{"quantity": "the energy to take up the last ligand from its acid, in eV", "methods_and_checks": ["A model of a step in thermal atomic layer etching. Materials and reagents are varied systematically, so this pair needn't be a known or workable etch. Each value is the energy of its equation's right side less the left, so a large positive one is a very unfavourable step. What isn't in square brackets is a gas. Each gas is the one written molecule, though some would condense or form dimers, as those of Al and Ga do strongly. Plane-wave PAW DFT, with no zero-point terms. Learned potentials proposed the structures, r²SCAN+rVV10 converged them, and any other method is a single point on those. RPBE has no dispersion term, so can put a state that dispersion binds, as it does a large adsorbed molecule, far too high. This sort missed our check against the temperatures at which chlorosilanes and TiCl₄ begin to etch fluoride powders, which tests only an order. Over 17 cases, the energy of an atom's whole removal from one flat face in r²SCAN+rVV10 put 28 of 38 like pairs (74%) in the measured order, where the mark was 75% and chance gives 50%. Those cases rest on seven slabs, and no other ligand or sort of surface was tested. With two or more ligands on the atom, one search alone can miss a far lower form. "], "members": [{"member": "1", "note": "[surface] + CH₃COOH → [Mn with 1 CH₃COO] + HCl.", "r²SCAN+rVV10": 0.03, "HSE06-D3(BJ)": 0.15, "rev-vdW-DF2": 0.1, "RPBE": 0.58, "ωB97M-V": 0.04}, {"member": "2", "note": "[Mn with 1 CH₃COO] + CH₃COOH → [Mn with 2 CH₃COO] + HCl.", "r²SCAN+rVV10": 0.14, "HSE06-D3(BJ)": 0.26, "rev-vdW-DF2": 0.2, "RPBE": 0.75, "ωB97M-V": 0.13}], "agreement": {"margin": 0.03, "all methods but RPBE": {"on_each_member's_sign": {"agree": 1, "disagree": 0, "too_close_to_tell": 1}, "on_each_pair's_order": {"agree": 1, "disagree": 0}}, "all methods": {"on_each_member's_sign": {"agree": 1, "disagree": 0, "too_close_to_tell": 1}, "on_each_pair's_order": {"agree": 1, "disagree": 0}}, "HSE06-D3(BJ) against r²SCAN+rVV10": {"on_each_member's_sign": {"agree": 1, "disagree": 0, "too_close_to_tell": 1}, "on_each_pair's_order": {"agree": 1, "disagree": 0}, "mean_difference": 0.12, "mean_absolute_difference_as_percent_of_the_mean_size": 141.2, "mean_absolute_difference_in_changes_between_members_as_percent_of_their_mean_size": 0.0}, "rev-vdW-DF2 against r²SCAN+rVV10": {"on_each_member's_sign": {"agree": 1, "disagree": 0, "too_close_to_tell": 1}, "on_each_pair's_order": {"agree": 1, "disagree": 0}, "mean_difference": 0.065, "mean_absolute_difference_as_percent_of_the_mean_size": 76.5, "mean_absolute_difference_in_changes_between_members_as_percent_of_their_mean_size": 9.1}, "ωB97M-V against r²SCAN+rVV10": {"on_each_member's_sign": {"agree": 1, "disagree": 0, "too_close_to_tell": 1}, "on_each_pair's_order": {"agree": 1, "disagree": 0}, "mean_difference": 0.0, "mean_absolute_difference_as_percent_of_the_mean_size": 11.8, "mean_absolute_difference_in_changes_between_members_as_percent_of_their_mean_size": 18.2}, "RPBE against r²SCAN+rVV10": {"on_each_member's_sign": {"agree": 1, "disagree": 0, "too_close_to_tell": 1}, "on_each_pair's_order": {"agree": 1, "disagree": 0}, "mean_difference": 0.58, "mean_absolute_difference_as_percent_of_the_mean_size": 682.4, "mean_absolute_difference_in_changes_between_members_as_percent_of_their_mean_size": 54.5}}}, {"quantity": "the energy for the atom to leave with its ligands, in eV", "methods_and_checks": ["A model of a step in thermal atomic layer etching. Materials and reagents are varied systematically, so this pair needn't be a known or workable etch. Each value is the energy of its equation's right side less the left, so a large positive one is a very unfavourable step. What isn't in square brackets is a gas. Each gas is the one written molecule, though some would condense or form dimers, as those of Al and Ga do strongly. Plane-wave PAW DFT, with no zero-point terms. Learned potentials proposed the structures, r²SCAN+rVV10 converged them, and any other method is a single point on those. RPBE has no dispersion term, so can put a state that dispersion binds, as it does a large adsorbed molecule, far too high. This sort missed our check against the temperatures at which chlorosilanes and TiCl₄ begin to etch fluoride powders, which tests only an order. Over 17 cases, the energy of an atom's whole removal from one flat face in r²SCAN+rVV10 put 28 of 38 like pairs (74%) in the measured order, where the mark was 75% and chance gives 50%. Those cases rest on seven slabs, and no other ligand or sort of surface was tested. With two or more ligands on the atom, one search alone can miss a far lower form. "], "members": [{"member": "1", "note": "[Mn with 1 CH₃COO] → [vacancy] + MnCl(CH₃COO).", "r²SCAN+rVV10": 2.94, "HSE06-D3(BJ)": 3.05, "rev-vdW-DF2": 2.41, "RPBE": 0.79, "ωB97M-V": 3.17}, {"member": "2", "note": "[Mn with 2 CH₃COO] → [vacancy] + Mn(CH₃COO)₂.", "r²SCAN+rVV10": 2.95, "HSE06-D3(BJ)": 3.0, "rev-vdW-DF2": 2.39, "RPBE": 0.33, "ωB97M-V": 3.18}], "agreement": {"margin": 0.03, "all methods but RPBE": {"on_each_member's_sign": {"agree": 2, "disagree": 0}, "on_each_pair's_order": {"agree": 0, "disagree": 0, "too_close_to_tell": 1}}, "all methods": {"on_each_member's_sign": {"agree": 2, "disagree": 0}, "on_each_pair's_order": {"agree": 0, "disagree": 0, "too_close_to_tell": 1}}, "HSE06-D3(BJ) against r²SCAN+rVV10": {"on_each_member's_sign": {"agree": 2, "disagree": 0}, "on_each_pair's_order": {"agree": 0, "disagree": 0, "too_close_to_tell": 1}, "mean_difference": 0.08, "mean_absolute_difference_as_percent_of_the_mean_size": 2.7, "mean_absolute_difference_in_changes_between_members_as_percent_of_their_mean_size": null}, "rev-vdW-DF2 against r²SCAN+rVV10": {"on_each_member's_sign": {"agree": 2, "disagree": 0}, "on_each_pair's_order": {"agree": 0, "disagree": 0, "too_close_to_tell": 1}, "mean_difference": -0.545, "mean_absolute_difference_as_percent_of_the_mean_size": 18.5, "mean_absolute_difference_in_changes_between_members_as_percent_of_their_mean_size": null}, "ωB97M-V against r²SCAN+rVV10": {"on_each_member's_sign": {"agree": 2, "disagree": 0}, "on_each_pair's_order": {"agree": 0, "disagree": 0, "too_close_to_tell": 1}, "mean_difference": 0.23, "mean_absolute_difference_as_percent_of_the_mean_size": 7.8, "mean_absolute_difference_in_changes_between_members_as_percent_of_their_mean_size": null}, "RPBE against r²SCAN+rVV10": {"on_each_member's_sign": {"agree": 2, "disagree": 0}, "on_each_pair's_order": {"agree": 0, "disagree": 0, "too_close_to_tell": 1}, "mean_difference": -2.38, "mean_absolute_difference_as_percent_of_the_mean_size": 81.0, "mean_absolute_difference_in_changes_between_members_as_percent_of_their_mean_size": null}}}, {"quantity": "the energy of the whole removal from this site, in eV", "methods_and_checks": ["A model of a step in thermal atomic layer etching. Materials and reagents are varied systematically, so this pair needn't be a known or workable etch. Each value is the energy of its equation's right side less the left, so a large positive one is a very unfavourable step. What isn't in square brackets is a gas. Each gas is the one written molecule, though some would condense or form dimers, as those of Al and Ga do strongly. Plane-wave PAW DFT, with no zero-point terms. Learned potentials proposed the structures, r²SCAN+rVV10 converged them, and any other method is a single point on those. RPBE has no dispersion term, so can put a state that dispersion binds, as it does a large adsorbed molecule, far too high. This sort missed our check against the temperatures at which chlorosilanes and TiCl₄ begin to etch fluoride powders, which tests only an order. Over 17 cases, the energy of an atom's whole removal from one flat face in r²SCAN+rVV10 put 28 of 38 like pairs (74%) in the measured order, where the mark was 75% and chance gives 50%. Those cases rest on seven slabs, and no other ligand or sort of surface was tested. With two or more ligands on the atom, one search alone can miss a far lower form. "], "members": [{"member": "1", "note": "[surface] + CH₃COOH → [vacancy] + MnCl(CH₃COO) + HCl.", "r²SCAN+rVV10": 2.97, "HSE06-D3(BJ)": 3.21, "rev-vdW-DF2": 2.51, "RPBE": 1.37, "ωB97M-V": 3.21}, {"member": "2", "note": "[surface] + 2 CH₃COOH → [vacancy] + Mn(CH₃COO)₂ + 2 HCl.", "r²SCAN+rVV10": 3.13, "HSE06-D3(BJ)": 3.41, "rev-vdW-DF2": 2.68, "RPBE": 1.66, "ωB97M-V": 3.35}], "agreement": {"margin": 0.03, "all methods but RPBE": {"on_each_member's_sign": {"agree": 2, "disagree": 0}, "on_each_pair's_order": {"agree": 1, "disagree": 0}}, "all methods": {"on_each_member's_sign": {"agree": 2, "disagree": 0}, "on_each_pair's_order": {"agree": 1, "disagree": 0}}, "HSE06-D3(BJ) against r²SCAN+rVV10": {"on_each_member's_sign": {"agree": 2, "disagree": 0}, "on_each_pair's_order": {"agree": 1, "disagree": 0}, "mean_difference": 0.26, "mean_absolute_difference_as_percent_of_the_mean_size": 8.5, "mean_absolute_difference_in_changes_between_members_as_percent_of_their_mean_size": 25.0}, "rev-vdW-DF2 against r²SCAN+rVV10": {"on_each_member's_sign": {"agree": 2, "disagree": 0}, "on_each_pair's_order": {"agree": 1, "disagree": 0}, "mean_difference": -0.455, "mean_absolute_difference_as_percent_of_the_mean_size": 14.9, "mean_absolute_difference_in_changes_between_members_as_percent_of_their_mean_size": 6.3}, "ωB97M-V against r²SCAN+rVV10": {"on_each_member's_sign": {"agree": 2, "disagree": 0}, "on_each_pair's_order": {"agree": 1, "disagree": 0}, "mean_difference": 0.23, "mean_absolute_difference_as_percent_of_the_mean_size": 7.5, "mean_absolute_difference_in_changes_between_members_as_percent_of_their_mean_size": 12.5}, "RPBE against r²SCAN+rVV10": {"on_each_member's_sign": {"agree": 2, "disagree": 0}, "on_each_pair's_order": {"agree": 1, "disagree": 0}, "mean_difference": -1.54, "mean_absolute_difference_as_percent_of_the_mean_size": 50.3, "mean_absolute_difference_in_changes_between_members_as_percent_of_their_mean_size": 81.3}}}, {"quantity": "the energy of the whole removal from the bulk crystal, in eV", "methods_and_checks": ["A model of a step in thermal atomic layer etching. Materials and reagents are varied systematically, so this pair needn't be a known or workable etch. Each value is the energy of its equation's right side less the left, so a large positive one is a very unfavourable step. What isn't in square brackets is a gas. Each gas is the one written molecule, though some would condense or form dimers, as those of Al and Ga do strongly. Plane-wave PAW DFT, with no zero-point terms. Learned potentials proposed the structures, r²SCAN+rVV10 converged them, and any other method is a single point on those. RPBE has no dispersion term, so can put a state that dispersion binds, as it does a large adsorbed molecule, far too high. This sort missed our check against the temperatures at which chlorosilanes and TiCl₄ begin to etch fluoride powders, which tests only an order. Over 17 cases, the energy of an atom's whole removal from one flat face in r²SCAN+rVV10 put 28 of 38 like pairs (74%) in the measured order, where the mark was 75% and chance gives 50%. Those cases rest on seven slabs, and no other ligand or sort of surface was tested. With two or more ligands on the atom, one search alone can miss a far lower form. "], "members": [{"member": "1", "note": "[Mn's share of the crystal] + CH₃COOH → MnCl(CH₃COO) + HCl.", "r²SCAN+rVV10": 2.45, "HSE06-D3(BJ)": 2.6, "rev-vdW-DF2": 2.09, "RPBE": 1.16, "ωB97M-V": 2.59}, {"member": "2", "note": "[Mn's share of the crystal] + 2 CH₃COOH → Mn(CH₃COO)₂ + 2 HCl.", "r²SCAN+rVV10": 2.61, "HSE06-D3(BJ)": 2.81, "rev-vdW-DF2": 2.27, "RPBE": 1.45, "ωB97M-V": 2.73}], "agreement": {"margin": 0.03, "all methods but RPBE": {"on_each_member's_sign": {"agree": 2, "disagree": 0}, "on_each_pair's_order": {"agree": 1, "disagree": 0}}, "all methods": {"on_each_member's_sign": {"agree": 2, "disagree": 0}, "on_each_pair's_order": {"agree": 1, "disagree": 0}}, "HSE06-D3(BJ) against r²SCAN+rVV10": {"on_each_member's_sign": {"agree": 2, "disagree": 0}, "on_each_pair's_order": {"agree": 1, "disagree": 0}, "mean_difference": 0.175, "mean_absolute_difference_as_percent_of_the_mean_size": 6.9, "mean_absolute_difference_in_changes_between_members_as_percent_of_their_mean_size": 31.3}, "rev-vdW-DF2 against r²SCAN+rVV10": {"on_each_member's_sign": {"agree": 2, "disagree": 0}, "on_each_pair's_order": {"agree": 1, "disagree": 0}, "mean_difference": -0.35, "mean_absolute_difference_as_percent_of_the_mean_size": 13.8, "mean_absolute_difference_in_changes_between_members_as_percent_of_their_mean_size": 12.5}, "ωB97M-V against r²SCAN+rVV10": {"on_each_member's_sign": {"agree": 2, "disagree": 0}, "on_each_pair's_order": {"agree": 1, "disagree": 0}, "mean_difference": 0.13, "mean_absolute_difference_as_percent_of_the_mean_size": 5.1, "mean_absolute_difference_in_changes_between_members_as_percent_of_their_mean_size": 12.5}, "RPBE against r²SCAN+rVV10": {"on_each_member's_sign": {"agree": 2, "disagree": 0}, "on_each_pair's_order": {"agree": 1, "disagree": 0}, "mean_difference": -1.23, "mean_absolute_difference_as_percent_of_the_mean_size": 48.4, "mean_absolute_difference_in_changes_between_members_as_percent_of_their_mean_size": 81.3}}}]}